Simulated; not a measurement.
{"formula": "Y6BiO12", "space_group": "R-3", "property": "refractive index and optical absorption", "method": {"name": "r²SCAN by independent particles, moved to HSE06's gap, without excitons, local fields, phonons or spin–orbit coupling", "program": "dft", "known_error": "We have no test on magnets, and in our tests on 54 other crystals with direct gaps over 1.2 eV, it missed the refractive index measured below the gap by 3% on average."}, "notes": ["Spin–orbit coupling, which is left out, may change the gap and this spectrum.", "The onsets share the error of HSE06's gap. We have no test on such magnets, and in our tests on 44 magnetic insulators of 3d metals HSE06 missed the measured gap by 0.7 eV on average.", "The remaining notes are on the crystal's structure and ground state.", "The ground state's band edges weren't searched for again with spin–orbit coupling, so its gap with that may be too wide. The ground state's two gaps alone don't show whether spin–orbit coupling has inverted the bands.", "Where the moments lie on non-metals, the gap in r²SCAN can be far narrower than a hybrid functional's.", "r²SCAN can choose the wrong magnetic order, or give one to a crystal that really has none."], "caution": "Some of these results are doubtful; see the notes after them.", "values": {"refractive_index_at_long_wavelengths": 2.24, "electronic_permittivity": 5.07, "refractive_index_at_589_nm": 2.24, "refractive_index_at_589_nm_by_polarisation": {"across c": 2.3, "along c": 1.85}, "birefringence_at_long_wavelengths": 0.518, "birefringence_at_589_nm": 0.811, "abbe_number": null, "onset_of_direct_absorption_at_1_per_μm_eV": 1.52, "onset_above_band_gap_eV": 0.0, "onset_of_direct_absorption_at_10_per_μm_eV": 1.7, "direct_absorption_at_589_nm_per_μm": 21, "efficiency_of_an_ideal_solar_cell_0.5_μm_thick_by_direct_absorption_percent": 31.4}, "structure": {"cell": {"a": 9.915, "c": 9.333}, "sites": [["Y", "18f", 0.0485, 0.258, 0.6488], ["Bi", "3a", 0, 0, 0], ["O", "18f", 0.0388, 0.2239, 0.3986], ["O", "18f", 0.0425, 0.2023, 0.889]], "relaxed_in": "r²SCAN", "starting_structure": "a calculated one from the Alexandria database"}, "ground_state": {"method": "r²SCAN", "program": "dft", "energy_above_hull_meV_per_atom": 15, "magnetic_order": "antiferromagnetic", "kind_of_order_is_decided_in_this_method": false}, "notes_on_the_results": {"notes": ["Every transition is moved up by 0.99 eV, which makes the least direct gap 1.52 eV, as in HSE06. That is also its band gap.", "The transition across r²SCAN's least direct gap is weak: its Kane energy 2|p|²/m is 0.04 eV, as a mean over polarisations (0.05 across c and 0.02 along c). No transition at that point up to 3.0 eV higher has a mean Kane energy of 1 eV.", "Some polarisation reaches 1 per μm at 1.52 eV, and at 1.66 eV all of them do, a spread of 0.14 eV. By axis, it is first reached at 1.52 eV across c and 1.53 eV along c.", "Up to 9 eV, the mean ε₂, smoothed, has peaks of 5.2 at 2.0 eV, 1.7 at 4.9 eV and 4.9 at 8.2 eV.", "Light of 589 nm lies above the direct gap, so the index there is the real part of a complex one, which we haven't tested and which can change fast with the wavelength. The mean index doesn't rise from 656 nm to 486, where it is 2.53 and 1.70, so it has no Abbe number.", "The mean indices, the absorption, its onsets and the efficiency are from n and k averaged over the three principal polarisations, whose permittivities are the eigenvalues of the complex tensor. The electronic permittivity is the mean of those eigenvalues in the static limit, and so needn't be the mean index squared. At 589 nm the three polarisations have indices of 1.85, 2.04 and 2.82, and coefficients 4πk/λ of 5.5, 5.4 and 53 per μm. The principal polarisations aren't all linear here, so their indices differ from those of linear ones, which give the birefringence. The calculated state has less symmetry than the space group, so the principal polarisations aren't those that the space group singles out, and this spectrum is that of one domain. A figure across c is from ε averaged over that plane. The onsets that are given for single polarisations are for linear ones, which needn't be these. Where the polarisations differ much, a real film or powder can be far from their mean, depending on its grains' size and orientation.", "Sunlight (AM1.5G) offers 28.4 mA/cm² above the band gap of 1.52 eV, of which a film 500 nm thick on a mirror, with no reflection at its front, absorbs 28.0. With only the radiative loss of a perfect absorber with that gap, a film's efficiency would be 31.4%. That is as uncertain as the absorption near the edge.", "The shift exceeds the gap that it corrects, so the strength of the absorption near the edge is uncertain. Where that absorption is strong, the index is uncertain too, even at long wavelengths. In a magnet one shift for all transitions is crude, and those within an ion's own shell, which colour many such crystals, are missing. Its magnetic order, with its orbitals, has less symmetry than the given structure, and so adds to any difference between polarisations. Domains, or warmth, would average that part out. With Bi, spin–orbit coupling could lower the edge by as much as 1.2 eV. If p, d or f levels of Bi form a band edge, spin–orbit coupling mixes them, which can brighten a weak or forbidden transition, though not one that parity forbids, and can shrink the spread between polarisations.", "The order of its spins splits polarisations that the given structure makes alike, so the spread of the onsets is unsure, and the birefringence may owe something to that order.", "The remaining notes are on the crystal's structure and ground state.", "In its magnetic order, a distortion strains the crystal by up to 2.1% and shifts atoms by up to 0.08 Å, which is averaged out in the structure that is given."]}, "run_times": {"this_property": ["HSE06 single point with band energies (38 atoms, 18 k-points, bands at 3 k-points, spin-polarised): 13 min on 32 vCPUs (Intel Xeon).", "r²SCAN single point with independent-particle optics, 2 runs (38 atoms, 216 k-points, spin-polarised): 6.7 min (1 k-point for the optics, 109 empty bands) and 1.9 h (173 empty bands) on 16 vCPUs.", "Together these used 39 vCPU-hours."]}}